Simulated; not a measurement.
{"formula": "Zr3SnB", "space_group": "Cmcm", "property": "optical response and colour of a metal", "method": {"name": "r²SCAN", "program": "dft", "known_error": "In our tests on 21 metals, its reflectance near 633 nm missed the measured one by 4 percentage points in the median, but by 19 to 28 in copper, TiN and AuAl₂, and in an earlier test by 38 in VN."}, "notes": ["The spectrum is that of independent particles, without local fields or spin–orbit coupling. The free electrons' damping isn't calculated, but taken as 0.1 eV. The transitions between bands are smeared by 0.1 eV, and their lifetimes, which would smooth peaks and dips, are left out.", "A reflectance is a flat surface's at normal incidence, and the colour is that of its mirror reflection in daylight. They and ε are means over polarisations. The film is free-standing and has that mean ε, and the sunlight is AM1.5G. The sphere is far smaller than the wavelength, and a value for a range is a mean over photon energy.", "The lowest plasmon is taken as the first energy at which ε₁ rises through zero with an ε₂ under 2, or under 5 if that zero is sharp. The strongest peak of energy loss can lie far higher. Over 8 eV ε₁ often grazes zero, so the plasmon can be many eV wide, and another zero could have counted. Its energy hasn't been tested against measurement."], "values": {"unscreened_plasma_energy_of_free_electrons_eV": 3.88, "least_unscreened_plasma_energy_over_polarisations_eV": 2.78, "polarisation_of_plasmon_and_onset": "along a", "lowest_plasmon_eV": 16.71, "interband_onset_eV": null, "reflectance_percent": {"450 nm": 45, "550 nm": 45, "633 nm": 47, "650 nm": 47}, "permittivity_at_633_nm": {"ε1": 5.0, "ε2": 17}, "interband_ε2": {"0.5 eV": 30, "0.75 eV": 17, "1 eV": 17, "1.25 eV": 17, "1.5 eV": 17, "2 eV": 17, "3 eV": 14, "5 eV": 9.7}, "colour_CIELAB": {"L*": 73, "a*": 1, "b*": 1, "C*": 2}, "sunlight_absorbed_by_an_opaque_piece_percent": 50, "daylight_through_a_10_nm_film_percent": 28, "width_of_hyperbolic_range_eV": 0.0, "absorption_of_a_small_sphere_in_water_um2_per_um3": {"400 to 700 nm": 14, "700 to 1350 nm": 6.4}, "mean_interband_ε2_from_800_to_2500_nm": 18}, "structure": {"cell": {"a": 3.567, "b": 11.812, "c": 9.437}, "sites": [["Zr", "4c", 0, 0.0392, 0.25], ["Zr", "8f", 0, 0.3702, 0.0399], ["Sn", "4c", 0, 0.7513, 0.25], ["B", "4a", 0, 0, 0]], "relaxed_in": "r²SCAN", "starting_structure": "a calculated one from the Open Quantum Materials Database"}, "ground_state": {"method": "r²SCAN", "program": "dft", "energy_above_hull_meV_per_atom": 29, "magnetic_order": "none"}, "notes_on_the_results": {"notes": ["The free electrons' plasma energy is 3.88 eV (5.3 along a, 3.0 along b and 2.8 along c). The plasmon is given for light polarised along a, where the crystal conducts best. That polarisation's ε₁ first rises through zero at 1.44 eV, but with an ε₂ of 14 that is too damped to count as a plasmon. The lowest zero that is sharp, or has little loss, is the plasmon at 16.71 eV.", "For light polarised along a, the ε₂ of the transitions between bands is already over 1 at 0.3 eV, the lowest energy that is looked at, so no onset is given. A clear window, in which it stays under 1 just above the plasmon, is looked for only where the plasmon lies under 5 eV.", "At 633 nm, depending on the polarisation, it reflects 44% along a, 48% along b and 50% along c, a contrast of 6 points.", "The absorption of a small sphere of it in water has no strong, clear peak between 0.5 and 5 eV, but rises to 46 μm² per μm³ by 5 eV. The sphere's plasmon needs ε₁ near −3.5 and a small ε₂.", "From 4.48 eV to 5.88 eV, ε₁ is negative for one polarisation and positive for another, and that is the widest of several such stretches. But to count as hyperbolic it has to be larger in size than ε₂ in both, and no such range is 0.05 eV wide. Within that stretch it comes nearest at 4.72 eV, where ε is 1.4 + 8.0i along a, −1.5 + 10i along b and 1.1 + 9.6i along c."]}, "run_times": {"this_property": ["r²SCAN single point with independent-particle optics (10 atoms, 288 k-points, 144-point k-mesh for the optics, 144 bands, k·p interpolation between the k-points): 1.8 min on 4 vCPUs (AMD EPYC)."]}}